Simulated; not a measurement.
{"formula": "Sc4PN2", "space_group": "Cmcm", "property": "electric field gradients and quadrupole couplings", "method": {"name": "r²SCAN", "program": "dft", "known_error": "These runs use the DFT code's usual PAW data, as the ground state did."}, "notes": ["The gradients are for atoms at rest. Vzz is the tensor's principal value of largest size. A coupling is the size of eQVzz/h, for the isotope's tabulated quadrupole moment Q (Stone, IAEA, INDC(NDS)-0833, 2021). A site's number counts its element's sites in the structure's order.", "The gradients are those of the magnetic state, whose order, uneven filling of the orbitals or slight distortion can give a site a gradient or an asymmetry that the structure's symmetry forbids. Where it makes a site's atoms differ, the largest is given. An NQR line leaves out the hyperfine field of that order, which would split it."], "caution": "Some of these results are doubtful; see the notes after them.", "values": {"sites": {"Sc1": {"Vzz_1e21_V_per_m2": 5.46, "asymmetry": 0.07, "Vzz_axis": "at 88° to its shortest bond (to N)", "isotope": "45Sc", "quadrupole_coupling_size_MHz": 29.1, "highest_NQR_line_MHz": 6.22}, "Sc2": {"Vzz_1e21_V_per_m2": -3.74, "asymmetry": 0.7, "Vzz_axis": "along c", "isotope": "45Sc", "quadrupole_coupling_size_MHz": 19.9, "highest_NQR_line_MHz": 4.04}, "Sc3": {"Vzz_1e21_V_per_m2": -1.36, "asymmetry": 0.97, "isotope": "45Sc", "quadrupole_coupling_size_MHz": 7.26, "highest_NQR_line_MHz": 1.4}, "P": {"Vzz_1e21_V_per_m2": -3.68, "asymmetry": 0.44}, "N": {"Vzz_1e21_V_per_m2": -1.09, "asymmetry": 0.31, "isotope": "14N", "quadrupole_coupling_size_MHz": 0.541, "highest_NQR_line_MHz": 0.447}}}, "structure": {"cell": {"a": 3.379, "b": 10.831, "c": 11.114}, "sites": [["Sc", "4a", 0, 0, 0], ["Sc", "4c", 0, 0.4292, 0.25], ["Sc", "8f", 0, 0.264, 0.6083], ["P", "4c", 0, 0.1082, 0.25], ["N", "8f", 0, 0.3638, 0.0601]], "relaxed_in": "r²SCAN", "starting_structure": "a calculated one from the Alexandria database"}, "ground_state": {"method": "r²SCAN", "program": "dft", "energy_above_hull_meV_per_atom": 78, "magnetic_order": "ferromagnetic", "kind_of_order_is_decided_in_this_method": false}, "notes_on_the_results": {"notes": ["At P and N, a coarser mesh of k-points may change the gradient by up to a quarter, or by 0.04 × 10²¹ V/m² where it is small.", "Where the asymmetry is near 1, Vzz's sign and axis say little.", "The remaining notes are on the crystal's structure and ground state.", "The magnetic order is undecided, since a rougher run with opposed spins, which are slight within the atomic spheres, ended near or below parallel spins and wasn't followed up. DFT often gives a metal weak moments that the real one lacks, so this one's may not be real."]}, "run_times": {"this_property": ["r²SCAN single point with electric field gradients (14 atoms, 960 k-points, spin-polarised): 64 s on 16 vCPUs (Intel Xeon).", "r²SCAN single point with electric field gradients on a coarser k-mesh as a check (14 atoms, 450 k-points, spin-polarised): 2.1 min on 4 vCPUs (Intel Xeon).", "Together these used 26 vCPU-minutes."]}}